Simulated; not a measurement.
{"formula": "BaSr2Zn6", "space_group": "P6/mmm", "property": "plasma frequency and Fermi velocity", "method": {"name": "r²SCAN", "program": "The DFT code and BoltzTraP2 26.3.1", "known_error": "In our tests on 28 metals, its plasma frequencies missed the measured ones by 13% in the median and were mostly too high, most of all in the magnets Fe and FeSn, at 1.7 and 2.6 times the measured."}, "notes": ["BoltzTraP2 interpolated the bands from 3240 irreducible k-points. The sums over the Fermi surface are at 300 K, without spin–orbit coupling. The plasma frequency is Drude's, unscreened. All electrons are taken to have one mean free path λ, which isn't calculated. Correlations that make electrons heavier are left out."], "values": {"plasma_frequency_eV": 4.95, "rms_fermi_velocity_1e5_m_per_s": 5.93, "resistivity_times_mean_free_path_1e-16_ohm_m2": 13.2, "lowest_plasma_frequency_eV": 4.76, "highest_plasma_frequency_eV": 5.05, "resistivity_times_mean_free_path_along_best_axis_1e-16_ohm_m2": 12.4, "resistivity_times_mean_free_path_along_worst_axis_1e-16_ohm_m2": 13.7}, "structure": {"cell": {"a": 7.845, "c": 4.421}, "sites": [["Ba", "1a", 0, 0, 0], ["Sr", "2c", "1/3", "2/3", 0], ["Zn", "6k", 0.3377, 0, 0.5]], "relaxed_in": "r²SCAN", "starting_structure": "a calculated one from the Alexandria database"}, "ground_state": {"method": "r²SCAN", "program": "dft", "energy_above_hull_meV_per_atom": 13, "magnetic_order": "none"}, "notes_on_the_results": {"notes": ["The plasma frequency is 5.05 eV in the ab plane and 4.76 along c, with a root mean square of 4.95. On their own k-mesh, these sums have 0.70 states per eV and atom at the Fermi level.", "The resistivity times λ is 13.7 × 10⁻¹⁶ Ω m² in the ab plane and 12.4 along c, with a harmonic mean of 13.2."]}, "run_times": {"this_property": ["r²SCAN single point with band energies (9 atoms, 225 k-points, bands at 42 k-points): 16 s on 4 vCPUs (AMD EPYC).", "r²SCAN single point with band energies, 6 runs (9 atoms, 225 k-points): from 10 s (bands at 320 k-points) to 19 s (bands at 495 k-points) on 16 vCPUs (AMD EPYC), summing to 79 s.", "BoltzTraP2, band interpolation and Boltzmann transport, 5 runs (9 atoms, 7 bands): from 9 s (96 irreducible k-points) to 22 s (1,176 irreducible k-points) on 4 vCPUs (AMD EPYC), summing to 64 s.", "BoltzTraP2, band interpolation and Boltzmann transport (9 atoms, 7 bands, 3,240 irreducible k-points): 76 s on 32 vCPUs (Intel Xeon).", "r²SCAN single point with band energies, 5 runs (9 atoms, 225 k-points): from 13 s (bands at 320 k-points) to 37 s (bands at 1,620 k-points) on 16 vCPUs (AMD EPYC), summing to 2.1 min.", "Together these used 1.7 vCPU-hours."]}}